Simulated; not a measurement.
{"formula": "CaCo2Ge2", "space_group": "I4/mmm", "property": "surface energy and work function", "of": {"face": "(0 0 1)", "termination": "half a plane of Ca, with Ge at 1.36 Å beneath it as cut"}, "method": {"name": "r²SCAN on a slab", "program": "dft", "known_error": "In our r²SCAN tests on four faces of Fe and Ni, work functions were 0.25 to 1.0 eV too low, and Fe's mean surface energy matched measurement; other magnets' are untested."}, "notes": ["Those differ slightly, which adds to the error of any difference between the runs, and can by itself fail a check.", "The slab was started in the crystal's magnetic order, and no other was tried at the face.", "The surface stress is rough: in our test on one face of a metal, it went from 0.8 to 1.9 N/m with the mesh and the thickness.", "The moments are sizes, for each element's outermost atoms, however deep those lie. Each is within a sphere whose radius is about 0.4 of its atom's shortest bond, so a change in that bond at the face changes the value by that alone.", "The cut leaves half of one plane on each side, and a face that ends in a whole plane can have very different values.", "The cut breaks 25.7 Ca–Co (3.24 Å), 25.7 Ca–Ge (3.10 Å) and 6.4 Ge–Ge (2.71 Å) bonds per nm², for the two new faces together.", "The slab is bare and stoichiometric. A learned potential (PET-OMat) chose its cut and starting positions, from which r²SCAN relaxed it. A reconstruction may have been missed, and no other thickness was tried."], "caution": "The crystal's structure or ground state is in some doubt; see the notes after the results.", "structure": {"cell": {"a": 3.946, "c": 10.279}, "sites": [["Ca", "2a", 0, 0, 0], ["Co", "4d", 0, 0.5, 0.25], ["Ge", "4e", 0, 0, 0.368]], "relaxed_in": "r²SCAN", "starting_structure": "a calculated one from the Materials Project", "slab": {"atoms": 20, "thickness_A": 10.3, "surface_cell": {"a": 5.58, "b": 5.58, "gamma": 90.0}}}, "values": {"surface_energy_J_per_m2": 1.2, "work_function_eV": 1.92, "tensile_surface_stress_averaged_over_directions_N_per_m": 0.4, "outer_atoms_move_out_from_slab_middle_A": {"Ca": -0.32}, "moment_within_spheres_of_topmost_atoms_μB": {"Co": 0.75}, "their_moment_within_spheres_in_the_crystal_μB": {"Co": 0.55}}, "ground_state": {"method": "r²SCAN", "program": "dft", "energy_above_hull_meV_per_atom": 0, "magnetic_order": "antiferromagnetic", "kind_of_order_is_decided_in_this_method": false}, "notes_on_the_results": {"notes": ["Another cut of this face gives 1.22 J/m², as the mean of its two sides.", "The remaining notes are on the crystal's structure and ground state.", "The magnetic order is undecided, since the lowest states are too close to rank with confidence. DFT often gives a metal weak moments that the real one lacks, so this one's may not be real."]}, "run_times": {"this_property": ["The learned potential PET-OMat, first guess at the structure, which DFT may not use (10 atoms): 8 s on 4 vCPUs (Intel Xeon).", "The learned potential PET-OMat, screening and relaxations of candidate slabs, 3 runs (at most 96 atoms): from 41 s (1 face) to 2.6 min (12 faces) on 16 vCPUs (AMD EPYC), summing to 4.6 min.", "r²SCAN relaxation in a fixed cell, 2 runs (spin-polarised, cell with vacuum): 2.8 min (10 atoms, 100 k-points, 4 steps) and 2.8 min (20 atoms, 49 k-points, 5 steps) on 4 vCPUs (Intel Xeon).", "r²SCAN relaxation in a fixed cell, 2 runs (spin-polarised, cell with vacuum): 90 s (40 atoms, 30 k-points, 5 steps) and 5.2 min (30 atoms, 40 k-points, 7 steps) on 16 vCPUs (AMD EPYC).", "r²SCAN single point, 5 runs (spin-polarised): from 39 s (10 atoms, 1,372 k-points) to 3.5 min (20 atoms, 100 k-points, cell with vacuum) on 4 vCPUs, summing to 9.0 min.", "r²SCAN single point, 3 runs (spin-polarised): from 35 s (10 atoms, 1,260 k-points) to 3.4 min (30 atoms, 70 k-points, cell with vacuum) on 16 vCPUs (AMD EPYC), summing to 5.5 min.", "r²SCAN single point (40 atoms, 56 k-points, spin-polarised, cell with vacuum): 8 s on one H100 GPU.", "r²SCAN relaxation in a fixed cell, with its SCF unconverged (30 atoms, 40 k-points, spin-polarised, cell with vacuum): 12 min on 16 vCPUs (AMD EPYC).", "r²SCAN relaxation in a fixed cell (30 atoms, 40 k-points, spin-polarised, cell with vacuum, 5 steps): 41 min on 32 vCPUs (AMD EPYC).", "Together these used 30 vCPU-hours and 8 s of an H100.", "These runs were for 5 cuts of its faces together."]}}